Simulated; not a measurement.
{"formula": "Ba3CoNb2O9", "space_group": "P-3m1", "property": "lattice thermal conductivity", "of": {"temperature_K": 300}, "method": {"name": "the phonons' Boltzmann equation with three-phonon, four-phonon and isotope scattering but none by spins, and wave-like tunnelling between branches, on forces from r²SCAN+U", "program": "The DFT code, phono3py 4.13 and FourPhonon 1.3, with our own scripts for the force constants", "known_error": "In our test of r²SCAN near 300 K on 44 crystals that are bonded in three dimensions, it lay typically 13% above single crystals' measured values and 50% above polycrystals', and one in ten was off by a factor of 2. None of those was a metal or a magnet, or held hydrogen."}, "notes": ["Those differ slightly, which adds to the error of any difference between the runs, and can by itself fail a check.", "The crystal is taken as perfectly ordered, and any mixing of its elements on one kind of site, as in a solid solution, would usually lower the conductivity, and greatly if their masses differ widely.", "The conductivity is a mean over directions, for the perfect lattice as it is at 0 K, whether or not that survives to this temperature.", "The force constants were fitted to the forces in 44 randomly displaced supercells, with Born charges found by perturbation theory with PBEsol+U, on the crystal as relaxed in that, with a U of 3.32 eV on Co.", "The strongest bonds set the cubic forces' share, which says little of a loosely held atom.", "The carriers' medians are weighted by the heat that each mode carries, and that of the free path needn't be the product of the other two. These medians follow whichever modes still carry the heat, so more scattering can raise them.", "Branches are counted from the lowest at each wavevector.", "The phonons' mesh has 567 wavevectors, and a listed mode's share of the heat is that of all its equivalent wavevectors together. The modes nearest Γ also stand for the longer waves that the mesh misses, so their shares, and those of the lowest frequencies, depend on the mesh.", "Tunnelling between branches is in the conductivity, and is left out of the shares of the heat and of the medians.", "The grains' walls are taken to scatter every phonon. The values by axis within one grain have the bulk crystal's tunnelling.", "An element's sites are numbered in the order in which the structure lists them.", "The heat capacity and the diffusivity too are the vibrations' alone.", "Wavevectors q are in the reciprocal axes of the conventional cell.", "The remaining notes are on the crystal's structure and ground state.", "In our tests on oxides, the gap in r²SCAN with a U missed measured ones by 0.5 eV on average, and was about as often too wide as too narrow.", "r²SCAN+U can choose the wrong magnetic order, or give one to a crystal that really has none."], "values": {"conductivity_W_per_m_K": 4.7, "conductivity_by_axis_W_per_m_K": {"a": 5.0, "b": 5.0, "c": 4.2}, "isotopically_pure_conductivity_W_per_m_K": 4.7, "conductivity_in_100_nm_grains_W_per_m_K": 3.5, "conductivity_by_axis_within_one_100_nm_grain_W_per_m_K": {"a": 3.7, "b": 3.7, "c": 3.0}, "frequency_below_which_heat_is_carried_in_100_nm_grains_cm-1": {"50%": 90, "90%": 314}, "percent_of_heat_by_the_lowest_three_branches_in_100_nm_grains": 50, "lattice_thermal_diffusivity_mm2_per_s": 1.9, "isochoric_heat_capacity_MJ_per_m3_K": 2.47, "heat_carriers": {"median_free_path_nm": 28, "median_speed_km_per_s": 2.9, "median_lifetime_ps": 7.5, "percent_of_heat_capacity_that_carries_half_the_heat": 0.75}, "frequency_below_which_heat_is_carried_cm-1": {"50%": 62, "90%": 262}, "percent_of_heat_by_frequency_cm-1": {"0 to 50": 39, "50 to 100": 27, "100 to 150": 7, "150 to 200": 12, "200 to 250": 4, "250 to 300": 2, "300 to 350": 4, "over 350": 5}, "percent_of_heat_by_branch": {"1": 16, "2": 22, "3": 25, "4": 1, "5": 1, "6": 1, "7 to 45": 34}, "modes_that_carry_the_most_heat": [{"branch": 3, "at": "q = (1/9, 0, 0)", "equivalent_wavevectors": 6, "frequency_cm-1": 46, "speed_km_per_s": 6.0, "lifetime_ps": 30, "percent_of_heat": 9.9}, {"branch": 2, "at": "q = (1/9, 0, 0)", "equivalent_wavevectors": 6, "frequency_cm-1": 26, "speed_km_per_s": 3.4, "lifetime_ps": 39, "percent_of_heat": 4.1}, {"branch": 3, "at": "q = (0, 0, 1/7)", "equivalent_wavevectors": 2, "frequency_cm-1": 43, "speed_km_per_s": 6.2, "lifetime_ps": 35, "percent_of_heat": 4.1}, {"branch": 3, "at": "q = (1/9, 0, 1/7)", "equivalent_wavevectors": 6, "frequency_cm-1": 61, "speed_km_per_s": 5.5, "lifetime_ps": 15, "percent_of_heat": 3.6}, {"branch": 2, "at": "q = (0, 1/9, 1/7)", "equivalent_wavevectors": 6, "frequency_cm-1": 36, "speed_km_per_s": 3.3, "lifetime_ps": 35, "percent_of_heat": 3.1}, {"branch": 1, "at": "q = (0, 1/9, 1/7)", "equivalent_wavevectors": 6, "frequency_cm-1": 36, "speed_km_per_s": 3.3, "lifetime_ps": 33, "percent_of_heat": 2.9}, {"branch": 2, "at": "q = (1/9, 0, 1/7)", "equivalent_wavevectors": 6, "frequency_cm-1": 36, "speed_km_per_s": 3.4, "lifetime_ps": 30, "percent_of_heat": 2.8}, {"branch": 1, "at": "q = (1/9, 0, 0)", "equivalent_wavevectors": 6, "frequency_cm-1": 24, "speed_km_per_s": 3.2, "lifetime_ps": 25, "percent_of_heat": 2.4}], "heat_capacity_weighted_anharmonic_linewidth_percent_of_frequency": 2.2, "cubic_forces_at_classical_thermal_displacements_percent_of_harmonic": 15, "four_phonon_percent_of_heat_carrying_phonons_scattering": 6, "tunnelling_percent_of_conductivity": 11}, "structure": {"cell": {"a": 5.783, "c": 7.114}, "sites": [["Ba", "1a", 0, 0, 0], ["Ba", "2d", "1/3", "2/3", 0.3357], ["Co", "1b", 0, 0, 0.5], ["Nb", "2d", "1/3", "2/3", 0.8227], ["O", "3e", 0.5, 0, 0], ["O", "6i", 0.1722, 0.8278, 0.6753]], "relaxed_in": "r²SCAN+U (U = 2.3 eV on Co)", "starting_structure": "a calculated one from the Materials Project"}, "ground_state": {"method": "r²SCAN+U", "program": "dft", "energy_above_hull_meV_per_atom": 0, "magnetic_order": "antiferromagnetic"}, "notes_on_the_results": {"notes": ["The forces are those of the antiferromagnetic state that was calculated, at 0 K. Its spins or orbitals then have less symmetry than the crystal, so the fit averages the force constants over their domains, and misses the harmonic forces by 0.5%. Heat that the spins carry is left out, and so is their scattering of phonons. That scattering would lower the lattice's part, above all where the spins are disordered. In our test at 300 K, MnF₂, MnO and MnTe, and NiO and Fe₂O₃ with a U, came out at 0.7 to 1.4 times their measured conductivities, but Cr₂O₃ at 3.4 times.", "The conductivity would be 6% higher without four-phonon scattering, and unchanged in the relaxation-time approximation.", "Our own correction for the longest sound waves, which phono3py's mesh samples poorly, gives 13% of the conductivity.", "Tunnelling isn't calculated again for the mean values without four-phonon scattering, with one isotope of each element and in grains, but is held at 0.54 W/(m K).", "By the fitted force constants, the lowest optical mode at Γ is 98 cm⁻¹, moving the atoms mostly along c, with 93% of its kinetic energy on Ba (67% on Ba1 and 26% on Ba2); and the lowest mode of the waves that double the cell, at A, is 58 cm⁻¹, moving the atoms mostly perpendicular to c, with 64% of its kinetic energy on Ba (35% on Ba1 and 30% on Ba2), 24% on Nb and 11% on O.", "A separate calculation of its harmonic spectrum, by frozen waves, found no imaginary mode at its own wavevectors."]}, "run_times": {"this_property": ["Drawing of randomly displaced supercells: 2 s on 4 vCPUs (Intel Xeon).", "r²SCAN+U single point, 45 runs (spin-polarised): from 46 s (90 atoms, 4 k-points) to 20 min (150 atoms, 6 k-points) on 16 vCPUs (AMD EPYC), summing to 2.8 h.", "r²SCAN+U single point, 3 runs (spin-polarised): from 5.3 min (90 atoms, 4 k-points) to 21 min (150 atoms, 3 k-points) on 16 vCPUs (AMD EPYC), summing to 37 min.", "PBEsol+U single point, 2 runs (30 atoms, 24 k-points, spin-polarised): 36 to 45 s each on 4 vCPUs (AMD EPYC).", "PBEsol+U single point (30 atoms, 96 k-points, spin-polarised): 16 s on 16 vCPUs (AMD EPYC).", "PBEsol+U search for the lowest filling of the orbitals (30 atoms, 8 k-points, spin-polarised, light settings): 2.2 min on 4 vCPUs (AMD EPYC).", "PBEsol+U relaxation (30 atoms, 24 k-points, spin-polarised, 6 steps): 17 s on 16 vCPUs (AMD EPYC).", "PBEsol+U single point with band energies, 2 runs (30 atoms, 96 k-points, spin-polarised): 36 s (bands at 36 k-points) and 43 s (bands at 73 k-points) on 16 vCPUs (AMD EPYC).", "PBEsol+U DFPT permittivity and Born charges with their ground state (30 atoms, 36 k-points, 144-point k-mesh for the field's response in a reduced basis, spin-polarised): 7.4 min on 16 vCPUs (AMD EPYC).", "phono3py and FourPhonon, phonon Boltzmann transport with three-phonon scattering and randomly sampled four-phonon processes, after a fit of force constants to given forces (15 atoms, 567 three-phonon q-points): 5.0 min on 16 vCPUs (AMD EPYC).", "Together these used 58 vCPU-hours."]}}